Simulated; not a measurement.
{"material": "amorphous Ge₃₁S₃₆Se₃₃", "family": "infrared chalcogenide glasses", "design": {"base": "Se", "second": "Ge", "second_percent": 31, "third": "S", "third_percent": 36, "fourth": null, "fourth_percent": 0}, "nominal_atomic_percent": {"Ge": 31.0, "S": 36.0, "Se": 33.0}, "method": "One cell of this glass, which learned potentials quenched from the melt and DFT then relaxed. One cell's values scatter about the glass's. The melts were cooled under a load, which was chosen to bring six trial glasses near their measured densities. So fast a quench leaves more disorder than a real glass has, and the composition may really crystallise or unmix. VASP then calculated the cells in r²SCAN+rVV10 at one k-point, without spin. A cell counts as relaxed if no force is over 0.15 eV/Å. A learned potential proposes how the ions follow a strain or a field, and directions in which it slides are pinned. That can leave one cell's modulus a fifth too high. The moduli are Voigt's averages, an upper bound. Neighbours are counted within 0.4 Å of the sum of their covalent radii but not across four-membered rings, and their means are over the atoms. The mean bond length averages each kind of bond's median. The formation energy is from the elements' crystals and molecules, whose runs had their own cutoff and k-meshes, with no correction. The electrons' responses are plain r²SCAN's. The spectrum is of independent electrons on a finer mesh, with the empty bands raised by HSE06's shift. Tauc's line is fitted where α is 100,000 to 400,000 per cm. The index is at 1550 nm, from that spectrum alone. The index leaves out the defects' absorption, below the Tauc gap or under 0.25 eV in r²SCAN. A nearly gapless cell's index can be a fifth from the others'.", "check_against_measurements": {"summary": "Against measurements on chalcogenide films and glasses, this method's mean error, and its root-mean-square error in a change, were: density 3% low and 4% (32 cases, and 1 with no value); Young's modulus 14% low and 20% (32 cases); index 7% high and 11% (18 cases); dielectric constant κ 4% high and 24% (8 cases, and 2 with no value); Tauc gap 22% low and 29% (27 cases). Over amorphous materials of all sorts, they were 1% high and 2% for 50 bond lengths, and 1% high and 13% for 53 coordination numbers. Between like materials the Tauc gap did no better than predicting no change. There were too few cases to judge dielectric constant κ. No formation energy or thermal conductivity was compared.", "properties": {"density": {"bar": "met", "least_change_taken_as_resolved": "10%"}, "Young's modulus": {"bar": "missed, with an error in a change of 20%, against a bar of 13% and 44% for predicting no change", "least_change_taken_as_resolved": "22%"}, "refractive index": {"bar": "missed, with an error in a change of 11%, against a bar of 3.5% and 22% for predicting no change", "least_change_taken_as_resolved": "13%"}, "mean bond length": {"bar": "missed, with an error in a change of 2.7% among films, against a bar of 2% and 22% for predicting no change", "least_change_taken_as_resolved": "4%"}, "mean coordination number": {"bar": "missed, with an error in a change of 13% (15% among films), against a bar of 10% and 69% for predicting no change", "least_change_taken_as_resolved": "17%"}}, "failed": {"Tauc gap, between like materials": "an error in a change of 29%, against a bar of 9% and 24% for predicting no change"}}, "atoms_in_the_cell": {"Ge": 31, "S": 36, "Se": 33}, "density_g_per_cm3": 3.41, "youngs_modulus_gpa": 16.11, "mean_coordination": 2.62, "mean_bond_length_angstrom": 2.299, "formation_energy_ev_per_atom": -0.242, "static_dielectric_constant": 6.776, "refractive_index": 2.232, "tauc_gap_ev": 1.462, "bulk_modulus_gpa": 12.107, "shear_modulus_gpa": 6.301, "electronic_dielectric_constant": 5.008, "hse06_gap_between_levels_at_gamma_ev": 2.364, "failures": [], "structure_from_the_learned_potential": {"cubic_cell_side_angstrom": 14.165, "positions_angstrom": {"Ge": [[14.145, 13.888, 11.354], [3.287, 4.114, 7.418], [9.923, 3.407, 1.935], [12.645, 5.888, 2.87], [2.705, 10.263, 7.851], [8.638, 10.591, 13.897], [2.338, 7.531, 9.872], [2.923, 12.909, 1.444], [10.908, 0.294, 2.882], [2.439, 0.812, 12.847], [0.396, 11.129, 6.387], [9.667, 3.815, 8.722], [0.573, 5.293, 5.593], [11.377, 11.79, 11.975], [6.332, 2.77, 8.035], [9.764, 6.993, 7.365], [1.792, 6.086, 2.487], [4.234, 2.804, 10.676], [14.049, 8.442, 0.95], [5.022, 13.909, 3.993], [14.131, 6.775, 11.623], [7.733, 1.02, 3.238], [7.299, 9.092, 1.849], [10.863, 0.731, 10.287], [1.63, 13.62, 4.519], [5.38, 6.238, 1.706], [12.47, 13.229, 5.033], [7.093, 9.079, 7.48], [8.396, 10.71, 10.22], [12.722, 5.461, 8.686], [7.767, 6.991, 4.635]], "S": [[13.49, 11.76, 11.33], [9.531, 5.891, 5.462], [12.623, 5.111, 4.959], [12.85, 8.123, 2.799], [1.626, 6.966, 4.536], [0.584, 5.485, 7.832], [2.717, 2.655, 9.007], [1.579, 12.209, 7.948], [1.601, 0.236, 2.44], [9.017, 14.098, 1.776], [12.992, 4.989, 10.845], [8.829, 5.857, 9.092], [8.89, 2.83, 3.852], [9.245, 9.141, 6.969], [4.414, 12.065, 2.866], [8.353, 8.386, 14.16], [8.459, 8.897, 3.731], [4.051, 14.046, 14.091], [5.563, 0.652, 8.231], [1.223, 11.445, 4.348], [11.67, 3.733, 7.769], [10.552, 13.856, 12.221], [4.113, 10.194, 6.118], [5.229, 3.688, 6.365], [7.13, 8.932, 9.722], [10.678, 0.376, 5.129], [12.37, 11.408, 6.33], [0.118, 4.774, 1.846], [2.195, 6.41, 11.803], [1.019, 9.076, 6.941], [3.493, 0.087, 5.583], [2.004, 7.796, 1.082], [7.463, 11.271, 1.497], [5.22, 0.988, 11.542], [12.348, 12.768, 2.856], [14.143, 0.425, 5.641]], "Se": [[3.649, 9.529, 9.882], [10.58, 13.306, 8.519], [2.266, 13.823, 10.791], [0.16, 0.663, 13.537], [11.916, 7.569, 8.04], [13.133, 1.114, 9.721], [7.166, 13.69, 4.991], [6.517, 3.511, 14.034], [12.764, 7.296, 13.461], [8.815, 3.17, 13.971], [14.079, 10.804, 0.766], [7.387, 11.611, 12.16], [10.599, 10.021, 10.585], [10.937, 11.124, 0.041], [4.999, 8.54, 1.983], [9.7, 2.732, 10.822], [3.635, 4.69, 2.179], [6.122, 7.252, 6.344], [6.643, 0.145, 10.055], [8.504, 2.461, 7.209], [3.625, 6.45, 8.144], [2.08, 11.214, 14.164], [6.064, 4.134, 9.984], [2.961, 3.158, 12.648], [5.545, 1.556, 2.539], [8.414, 12.425, 8.467], [5.96, 11.11, 6.861], [6.131, 5.79, 13.639], [11.923, 2.15, 1.83], [10.503, 5.704, 1.93], [1.978, 3.412, 5.52], [0.123, 8.4, 9.934], [7.008, 5.325, 3.161]]}}, "structure_relaxed_by_dft": {"cubic_cell_side_angstrom": 14.305, "positions_angstrom": {"Ge": [[14.262, 14.042, 11.491], [3.308, 4.158, 7.509], [10.041, 3.396, 1.979], [12.794, 5.894, 2.891], [2.765, 10.328, 7.877], [8.694, 10.728, 14.028], [2.355, 7.588, 9.902], [2.935, 13.018, 1.454], [11.048, 0.287, 2.923], [2.464, 0.806, 12.951], [0.434, 11.241, 6.442], [9.732, 3.878, 8.819], [0.566, 5.31, 5.641], [11.451, 11.969, 12.119], [6.371, 2.796, 8.131], [9.869, 7.068, 7.439], [1.818, 6.148, 2.512], [4.278, 2.814, 10.777], [14.208, 8.492, 0.96], [5.076, 14.038, 3.99], [14.292, 6.862, 11.68], [7.826, 1.005, 3.269], [7.35, 9.196, 1.863], [10.943, 0.757, 10.386], [1.678, 13.739, 4.545], [5.468, 6.284, 1.823], [12.638, 13.382, 5.077], [7.191, 9.201, 7.578], [8.486, 10.901, 10.311], [12.819, 5.526, 8.747], [7.843, 7.108, 4.72]], "S": [[13.592, 11.912, 11.53], [9.63, 5.998, 5.506], [12.758, 5.108, 4.981], [12.97, 8.14, 2.791], [1.591, 7.009, 4.573], [0.548, 5.48, 7.889], [2.733, 2.711, 9.12], [1.656, 12.298, 7.995], [1.606, 0.199, 2.454], [9.14, 14.197, 1.838], [13.081, 5.107, 10.926], [8.922, 5.941, 9.18], [8.977, 2.825, 3.89], [9.354, 9.234, 7.062], [4.434, 12.18, 2.891], [8.398, 8.513, 14.294], [8.524, 8.996, 3.751], [4.056, 14.122, 14.203], [5.584, 0.685, 8.282], [1.25, 11.559, 4.383], [11.733, 3.8, 7.846], [10.621, 14.037, 12.344], [4.199, 10.294, 6.154], [5.249, 3.72, 6.459], [7.234, 9.094, 9.828], [10.856, 0.422, 5.173], [12.546, 11.568, 6.402], [0.154, 4.808, 1.861], [2.213, 6.451, 11.828], [1.043, 9.166, 6.982], [3.547, 0.093, 5.586], [2.036, 7.887, 1.128], [7.5, 11.384, 1.5], [5.214, 0.967, 11.611], [12.502, 12.899, 2.898], [0.036, 0.413, 5.682]], "Se": [[3.733, 9.56, 9.886], [10.676, 13.467, 8.625], [2.242, 13.983, 10.884], [0.177, 0.702, 13.66], [12.031, 7.646, 8.11], [13.235, 1.106, 9.847], [7.205, 13.833, 5.026], [6.587, 3.542, 14.296], [12.97, 7.346, 13.572], [8.877, 3.113, 14.199], [14.194, 10.867, 0.778], [7.461, 11.758, 12.275], [10.698, 10.233, 10.667], [10.996, 11.258, 0.04], [5.063, 8.597, 2.063], [9.785, 2.773, 10.914], [3.673, 4.757, 2.193], [6.236, 7.348, 6.469], [6.638, 0.095, 10.101], [8.549, 2.531, 7.299], [3.623, 6.509, 8.162], [2.037, 11.344, 0.007], [6.112, 4.15, 10.1], [3.015, 3.148, 12.769], [5.643, 1.524, 2.519], [8.496, 12.6, 8.545], [6.026, 11.214, 6.936], [6.271, 5.84, 13.918], [12.049, 2.142, 1.849], [10.653, 5.686, 1.937], [2.022, 3.459, 5.588], [0.147, 8.506, 10.003], [7.03, 5.373, 3.357]]}}, "run_times": ["melt and quench on a learned NEP in LAMMPS, and an anneal on PET-MAD-S 1.6, 6 runs (100 atoms): 1,462 to 1,557 s each on 4 vCPUs (AMD EPYC).", "r²SCAN+rVV10 relaxation in VASP, 6 runs (100 atoms): 245 to 1,588 s each on 16 vCPUs (AMD EPYC, Intel Xeon).", "r²SCAN response to a field in VASP, 4 runs (100 atoms): 1,037 to 2,766 s each on 16 vCPUs (AMD EPYC, Intel Xeon).", "r²SCAN+rVV10 force constants in VASP, 3 runs (100 atoms): 612 to 653 s each on 16 vCPUs (AMD EPYC, Intel Xeon).", "r²SCAN+rVV10 elastic constants in VASP, 6 runs (100 atoms): 844 to 1,709 s each on 16 vCPUs (AMD EPYC, Intel Xeon).", "HSE06 levels in VASP, 4 runs (100 atoms): 148 to 227 s each on 16 vCPUs (AMD EPYC, Intel Xeon).", "r²SCAN optical spectrum in VASP, 4 runs (100 atoms): 625 to 1,008 s each on 16 vCPUs (AMD EPYC, Intel Xeon)."]}